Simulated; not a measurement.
{"formula": "Ca3Ag2In4", "space_group": "C2/m", "property": "Bader charges", "method": {"name": "r²SCAN, with Bader's analysis of the density", "program": "our DFT code", "known_error": "In our tests on over 100 crystals, our DFT code's and VASP's mean charges of an element differed by 0.01 e in the median, and by about 0.3 e at most, in perchlorates, where our DFT code's match a calculation with all the electrons."}, "notes": ["Sites are numbered by element in the order of the structure's list, and are given only where an element's atoms differ by 0.05 e or more.", "A Bader charge is not an oxidation state: in a salt it's usually smaller, and in an alloy it also counts how the atoms share the space.", "Our own script averages the atoms' charges, and gives any maximum of the density on a bond between two like atoms of a non-metal or metalloid to those atoms.", "Electrons between the atoms, as in an electride, count as an atom's unless the density has a maximum there."], "structure": {"cell": {"a": 11.287, "b": 4.837, "c": 9.3, "beta": 115.08}, "sites": [["Ca", "2a", 0, 0, 0], ["Ca", "4i", 0.3199, 0, 0.3569], ["Ag", "4i", 0.409, 0, 0.738], ["In", "4i", 0.0228, 0, 0.3591], ["In", "4i", 0.2619, 0, 0.9189]], "relaxed_in": "r²SCAN", "starting_structure": "a calculated one from the Alexandria database"}, "values": {"mean_charges_e": {"Ca": 1.37, "Ag": -0.84, "In": -0.61}, "charges_of_unlike_sites_e": {"In1": -0.66, "In2": -0.56}, "mean_basin_volumes_Å3": {"Ca": 15.2, "Ag": 29.5, "In": 31.3}}, "ground_state": {"method": "r²SCAN", "program": "our DFT code", "energy_above_hull_meV_per_atom": 2, "magnetic_order": "none"}, "run_times": {"this_property": ["Our DFT code, r²SCAN single point with Bader charges (9 atoms, 400 k-points): 15 s on 16 vCPUs (AMD EPYC)."]}}